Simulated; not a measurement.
{"formula": "BaMnV2O8", "space_group": "C2/m", "property": "magnetic ordering temperature, exchange couplings and magnons", "method": {"name": "r²SCAN+U (U = 1.7 eV on Mn and 1 eV on V) fit to collinear orders' energies, with a classical Monte Carlo", "program": "The DFT code and UppASD 6.0.2", "known_error": "On oxides and fluorides with a U it was mostly too low, and came within a quarter of the measured ordering temperature for 7 of 9 in our first test but only 1 of 11 in a second, where it gave 0.1 to 2 times the measured one, and it was far too high for a ferromagnetic iodide."}, "notes": ["These values belong to the calculated collinear order, which may well not be the real one, and another order would have others.", "The couplings are from the energies of collinear orders, with the relaxed crystal held. 10 runs were made, in cells of up to 24 atoms. The k-meshes have 30 to 36 points.", "The model leaves out anisotropy, which can hold a collinear order against a small gain.", "The Curie–Weiss temperature is much rougher than an ordering temperature, and can have the wrong sign where couplings compete.", "A coupling's neighbours are the number of such pairs that an atom of its first site has, on average.", "With the same couplings, quantum spins S would have mean-field and Curie–Weiss temperatures (S + 1)/S times as large as these classical ones.", "With a U the couplings and magnons may still be too strong. Classical spins order too low, which can hide that in the temperature.", "The remaining notes are on the crystal's structure and ground state.", "In our tests on oxides, the gap in r²SCAN with a U missed measured ones by 0.5 eV on average, and was about as often too wide as too narrow.", "r²SCAN+U can choose the wrong magnetic order, or give one to a crystal that really has none."], "caution": "The crystal's structure or ground state is in some doubt; see the notes after the results.", "values": {"curie_temperature_K": null, "mean_field_temperature_K": null, "curie_weiss_temperature_K": 10.0, "model_keeps_the_order": false, "magnon_bandwidth_meV": null, "mean_spins_with_what_they_induce_μB": {"Mn": 3.0}, "chief_couplings": [{"pair": "Mn–Mn", "distance_Å": 5.05, "neighbours": 4, "J_meV": 1.35}, {"pair": "Mn–Mn", "distance_Å": 5.49, "neighbours": 2, "J_meV": -1.32}, {"pair": "Mn–Mn", "distance_Å": 7.53, "neighbours": 2, "J_meV": -0.09}, {"pair": "Mn–Mn", "distance_Å": 8.8, "neighbours": 4, "J_meV": 0.0}, {"pair": "Mn–Mn", "distance_Å": 9.32, "neighbours": 4, "J_meV": 0.0}]}, "structure": {"cell": {"a": 8.49, "b": 5.486, "c": 7.532, "beta": 94.38}, "sites": [["Ba", "2a", 0, 0, 0], ["Mn", "2c", 0, 0, 0.5], ["V", "4i", 0.3724, 0, 0.6981], ["O", "4i", 0.2191, 0, 0.5411], ["O", "4i", 0.3159, 0, 0.9039], ["O", "8j", 0.0125, 0.2382, 0.3203]], "relaxed_in": "r²SCAN+U (U = 1.7 eV on Mn and 1 eV on V)", "starting_structure": "a calculated one, made by putting other elements into a structure from the Materials Project or the Crystallography Open Database and relaxing it with the learned potential PET-OMat"}, "ground_state": {"method": "r²SCAN+U", "program": "dft", "energy_above_hull_meV_per_atom": 0, "magnetic_order": "ferromagnetic", "kind_of_order_is_decided_in_this_method": false}, "notes_on_the_results": {"notes": ["They are fitted to E = −Σ J e·e over pairs of unit vectors, so a positive J favours parallel spins. There are 5 couplings, out to 9.3 Å, which take in those of longer bonds. The fit has no separate term for 2 bonds within that reach. They have as many terms as there are energies, so nothing tests the fit. One of the orders lies 0.17 meV per spin below the calculated order.", "All of one atom's couplings add up to: Mn +2.58 meV.", "Cooled in UppASD, the model ends in a spiral with a period of about 11 Å, 0.80 meV per spin below this order. That gain is 38.4% of the cooled state's energy. In that state the Mn–Mn pairs at 5.05 Å that are parallel in this order have a mean cosine of +0.50, and the Mn–Mn pairs at 5.49 Å that are parallel in this order have a mean cosine of −0.50.", "In a classical Monte Carlo (UppASD) the cooled state orders at 6.8 K, against 16 K in mean field. Since that state isn't the collinear order that was calculated, neither of its temperatures is given as a value.", "The remaining notes are on the crystal's structure and ground state.", "The magnetic order is undecided, since the lowest states are too close to rank with confidence.", "The gap depends on the order: in r²SCAN+U and on the same k-points, another state, with opposed spins and no net moment, has a gap that is 0.08 eV wider."]}, "run_times": {"this_property": ["r²SCAN+U single point, 8 runs (24 atoms, spin-polarised): from 11 s (32 k-points) to 13 s (36 k-points) on 16 vCPUs (AMD EPYC), summing to 94 s.", "r²SCAN+U single point, 2 runs (24 atoms, 30 k-points, spin-polarised): 22 to 36 s each on 4 vCPUs (AMD EPYC).", "UppASD, classical Heisenberg Monte Carlo temperature scan with the model's ground state (1 spin and 8 couplings per cell, supercells of some thousands of spins): 28 s on 16 vCPUs (AMD EPYC).", "Together these used 36 vCPU-minutes."]}}